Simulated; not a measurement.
{"formula": "MnHC2O3", "space_group": "P2_1/c", "property": "band gap and magnetic moments under pressure", "method": {"name": "r²SCAN, from cells of slightly less and more volume with the shape and atoms relaxed, at 0 K", "program": "dft", "known_error": "In our tests of r²SCAN on nine mostly stiff crystals without moments, the gap's dE/d ln V was on average 1.0 eV from the measured one and its dE/dP 7 meV per GPa, though a soft crystal's error per GPa can be many times that, and those tests say nothing of a magnet's slopes."}, "notes": ["The remaining notes are on the crystal's structure and ground state.", "r²SCAN can choose the wrong magnetic order, or give one to a crystal that really has none."], "caution": "Some of these results are doubtful; see the notes after them.", "structure": {"cell": {"a": 3.365, "b": 10.214, "c": 8.686, "beta": 102.14}, "sites": [["Mn", "4e", 0.2025, 0.1159, 0.4202], ["H", "4e", 0.1407, 0.6422, 0.8314], ["C", "4e", 0.3517, 0.082, 0.9451], ["C", "4e", 0.4439, 0.5491, 0.3935], ["O", "4e", 0.1691, 0.1794, 0.8774], ["O", "4e", 0.2198, 0.5971, 0.9316], ["O", "4e", 0.3791, 0.6092, 0.2641]], "relaxed_in": "r²SCAN", "starting_structure": "a measured one from the Crystallography Open Database"}, "values": {"gap_slope_with_pressure_meV_per_GPa": null, "gap_slope_with_log_volume_eV": null, "least_direct_gap_slope_with_log_volume_eV": null, "log_moment_slope_with_log_volume": 0.05, "hydrostatic_bulk_modulus_GPa": 47.3}, "ground_state": {"method": "r²SCAN", "program": "dft", "energy_above_hull_meV_per_atom": 245, "band_gap_eV": 1.47, "magnetic_order": "antiferromagnetic"}, "notes_on_the_results": {"notes": ["With 2% less and more volume (steps of 0.02 in ln V), and the shape and atoms relaxed, in the same magnetic order, the pressure changes by +0.99 and −0.90 GPa, which is a bulk modulus of 47.3 GPa. Each 1% of volume changes a by 0.45%, b by 0.14% and c by 0.63%, and the angles too.", "The r²SCAN gap changes by −74 meV when squeezed and by +84 meV when stretched. Those make no single slope. The squeezed side alone gives a dE/d ln V of 3.68 eV and the stretched side 4.18, and neither counts as a result.", "The least direct gap changes by −75 meV when squeezed and by +84 meV when stretched. Those make no single slope. The squeezed side alone gives a dE/d ln V of 3.74 eV and the stretched side 4.20, and neither counts as a result.", "The integral of the spin density's size, which is 0.69 μB per atom, changes by −0.10% when squeezed and by +0.11% when stretched, so d ln m/d ln V is 0.05.", "The remaining notes are on the crystal's structure and ground state.", "Without a U, the gap in r²SCAN of a compound with moments on an open d shell can be several times too narrow."]}, "run_times": {"this_property": ["r²SCAN relaxation in a fixed cell, 11 runs (56 atoms, 90 k-points, spin-polarised): from 82 s (4 steps) to 2.0 min (6 steps) on 16 vCPUs (AMD EPYC), summing to 19 min.", "r²SCAN single point with band energies, 3 runs (56 atoms, 90 k-points, spin-polarised): from 59 s to 68 s (both of those: bands at 42 k-points) on 16 vCPUs (AMD EPYC), summing to 3.1 min.", "Together these used 6.0 vCPU-hours."]}}